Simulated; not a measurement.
{"material": "Na on ZnO(000-1)", "family": "contacts to zinc oxide and gallium oxide", "design": {"semiconductor": "ZnO", "face": "(000-1)", "contact": "Na"}, "name": "Na on ZnO(000-1)", "semiconductor": "ZnO", "semiconductor_face": "(000-1)", "contact": "Na", "contact_structure": "bcc", "contact_space_group": "Im-3m", "spin": "none, so any magnetic order is left out", "terminating_element": null, "segregated_element": null, "method": "Periodic cells of alternating semiconductor and contact, each with two interfaces and its own orientation of the contact, which takes the strain. The learned potential PET-MAD chose each cell's endings and arrangement. Our DFT code then relaxed all but the semiconductor's middle in r²SCAN (PAW, 480 eV). A barrier joins r²SCAN's Fermi level to the bulk's HSE06 band edges through the electrostatic potential in that middle, with spin–orbit coupling in the valence edge. It is the named face's, and the interface energy is the mean of that face's and the opposite one's. The interface energy is against the bulk semiconductor and the strained contact, whose strain energy is the learned potential's, at the chemical potentials given, which are in the middle of any range that is left free, and against the pure element for any added atoms. That with no reservoir has each cell at the potentials that favour it least, of those that the two crystals allow. A relaxation has settled once its forces are under 0.12 eV/Å and the next step promises under 0.03 eV, or once they are under 0.35 eV/Å and two steps have gained under 0.03 eV.", "check_against_measurements": {"summary": "This method failed its comparison with measurements on such contacts. Against published electron barriers of 28 contacts on ZnO and β-Ga₂O₃, it was 0.57 eV off (root mean square), and 0.28 eV too low on average. The difference between two contacts was 0.75 eV off, which is worse than the 0.25 eV of predicting none, as it makes barriers vary with the metal far more than measured ones do. Compounds and interface energies are unchecked. That comparison came before the search was made to favour stoichiometric faces, and a rerun of most of its cases was still worse than predicting none. The calculated gaps of ZnO and β-Ga₂O₃ are only 2.50 and 4.19 eV, against a measured 3.35 (as quoted in Allen's thesis, University of Canterbury, 2008) and 4.88 (as quoted by Mock et al., Physical Review B 96, 245205, 2017), so hole barriers are probably too low. So these values are this method's, and aren't known to be a real contact's.", "properties": {}}, "notes": ["on this polar face the barrier is rough, as the potential's slope in the semiconductor's middle is followed in a straight line to the face", "every interface is clean and at 0 K; the search lets the outer 3 to 4 Å of each crystal mix, which for a reactive metal can take up most or all of the contact, as that may be only 11 Å thick", "the search is short and can miss the lowest arrangement, and the barriers have no image lowering or band bending", "the k-mesh is shifted to leave out the zone's centre, so states at a band's very edge aren't sampled; a negative barrier means that the Fermi level lies in the band, and its size is rough", "VASP supplied the band edges' small steps from the k-mesh to the true extrema, and the spin–orbit shift", "in choosing the cells, any more or less O than a stoichiometric face has was priced at whichever end of the semiconductor's range of chemical potentials favours it least", "the search could add or remove outer atoms, so the element that meets the contact needn't be the one that usually ends this face"], "caution": "Some of these results are doubtful; see the notes after them.", "electron_barrier_eV": 0.16, "hole_barrier_eV": 2.34, "hse06_band_gap_eV": 2.5, "interface_energy_J_per_m2": -0.61, "interface_energy_with_no_reservoir_J_per_m2": -0.07, "values_are": "means over the cells", "cells_without_a_result": 0, "barrier_standard_error_eV": 0.27, "barrier_standard_error_is": "from the 0.27 eV by which such a contact's cells usually scatter", "chemical_potentials_against_the_elements_eV": {"Zn": -1.64, "O": -1.64, "Na": 0.0}, "cells": [{"contact_face": "(110)", "contact_strains_percent": [2.3, -6.1], "area_angstrom2": 72.7, "formula": "Na29O72Zn69", "electron_barrier_eV": 0.16, "hole_barrier_eV": 2.34, "interface_energy_J_per_m2": -0.61, "rough_electron_barrier_at_the_opposite_face_eV": -0.48, "depth_of_the_deepest_atom_whose_bonding_differs_from_the_bulks_angstrom": 5.1, "k_mesh": [6, 2, 1], "largest_force_eV_per_angstrom": 0.054, "relaxation_settled": true, "thickest_mixed_layer_angstrom": 1.3, "contact_atoms": 29, "contact_atoms_over_3.6_angstrom_from_the_semiconductors": 12, "structure_from_the_learned_potential": {"lattice_angstrom": [[4.858, 2.805, 0.0], [-6.478, 11.219, 0.0], [4.039, -4.814, 34.965]], "species": ["Na", "Na", "Na", "Na", "Na", "Na", "Na", "Na", "Na", "Na", "Na", "Na", "O", "O", "O", "O", "O", "O", "Na", "Zn", "Zn", "O", "O", "Zn", "Zn", "Zn", "Zn", "Na", "O", "O", "Zn", "Zn", "O", "O", "O", "O", "O", "O", "Zn", "Zn", "Zn", "Zn", "Zn", "Zn", "Zn", "Zn", "Zn", "Zn", "Zn", "Zn", "Zn", "Zn", "O", "O", "O", "O", "O", "O", "O", "O", "Zn", "Zn", "Zn", "Zn", "Zn", "Zn", "Zn", "Zn", "O", "O", "O", "O", "O", "O", "O", "O", "Zn", "Zn", "Zn", "Zn", "Zn", "Zn", "Zn", "Zn", "O", "O", "O", "O", "O", "O", "O", "O", "Zn", "Zn", "Zn", "Zn", "Zn", "Zn", "Zn", "Zn", "O", "O", "O", "O", "O", "O", "O", "O", "Zn", "Zn", "Zn", "Zn", "Zn", "Zn", "Zn", "Zn", "O", "O", "O", "O", "O", "O", "O", "O", "Zn", "Zn", "Zn", "Zn", "Zn", "Zn", "Zn", "Zn", "O", "O", "O", "O", "O", "O", "O", "O", "Na", "Zn", "Zn", "Zn", "Zn", "Zn", "Zn", "Zn", "O", "O", "O", "O", "O", "O", "O", "O", "Na", "Na", "Na", "Na", "Na", "Na", "Na", "Na", "Na", "Na", "Na", "Na", "Na", "Na"], "cartesian_positions_angstrom": [[1.014, 0.648, -16.356], [-1.977, 11.438, -16.325], [2.374, 3.884, -16.275], [-3.325, 8.15, -16.034], [-1.127, 4.341, -15.966], [0.248, 7.66, -15.753], [-1.948, 6.512, -12.876], [3.425, 1.989, -13.087], [-4.764, 10.255, -13.055], [0.017, 1.977, -13.008], [-1.501, 9.956, -13.044], [1.374, 4.989, -12.924], [-1.511, 11.997, -11.766], [1.788, 1.016, -11.797], [3.168, 3.882, -11.719], [-3.212, 9.284, -11.396], [-1.544, 6.598, -10.191], [-0.027, 3.752, -11.31], [1.397, 8.264, -10.494], [-3.17, 11.313, -10.916], [1.752, 2.777, -10.872], [-0.264, 9.583, -10.043], [1.679, 6.166, -10.044], [-4.861, 8.45, -10.846], [-1.569, 2.734, -10.764], [-1.799, 8.501, -10.347], [-0.048, 5.395, -10.308], [-6.371, 11.252, -10.443], [-3.234, 11.247, -9.011], [1.681, 2.704, -8.962], [-0.028, 9.465, -8.066], [1.709, 6.452, -8.065], [-4.894, 8.544, -7.515], [-1.51, 2.706, -7.527], [-1.713, 8.468, -7.618], [-0.004, 5.495, -7.637], [-6.448, 11.221, -7.667], [1.575, 8.383, -7.61], [-4.671, 12.194, -7.874], [-3.299, 9.7, -7.708], [0.302, 3.498, -7.703], [-1.883, 12.049, -7.698], [3.026, 3.557, -7.672], [-1.633, 6.543, -8.11], [-0.008, 11.234, -5.466], [-3.266, 11.269, -5.662], [1.615, 8.413, -5.567], [-1.635, 8.425, -5.543], [3.249, 5.604, -5.472], [-0.001, 5.597, -5.557], [0.034, 0.02, -5.504], [1.641, 2.787, -5.653], [-1.63, 12.175, -4.918], [1.616, 0.947, -4.882], [-0.003, 9.345, -4.955], [-3.238, 9.375, -4.92], [1.611, 6.545, -4.96], [-1.62, 6.546, -4.97], [3.259, 3.734, -4.911], [0.012, 3.744, -4.913], [-1.619, 12.154, -2.929], [1.619, 0.935, -2.929], [0.0, 9.35, -2.929], [-3.239, 9.35, -2.929], [1.619, 6.545, -2.929], [-1.619, 6.545, -2.929], [3.239, 3.74, -2.929], [0.0, 3.74, -2.929], [0.0, 11.219, -2.296], [-3.239, 11.219, -2.296], [1.619, 8.415, -2.296], [-1.619, 8.415, -2.296], [3.239, 5.61, -2.296], [0.0, 5.61, -2.296], [0.0, 0.0, -2.296], [1.619, 2.805, -2.296], [0.0, 11.219, -0.316], [-3.239, 11.219, -0.316], [1.619, 8.415, -0.316], [-1.619, 8.415, -0.316], [3.239, 5.61, -0.316], [0.0, 5.61, -0.316], [0.0, 0.0, -0.316], [1.619, 2.805, -0.316], [-1.619, 12.154, 0.316], [1.619, 0.935, 0.316], [0.0, 9.35, 0.316], [-3.239, 9.35, 0.316], [1.619, 6.545, 0.316], [-1.619, 6.545, 0.316], [3.239, 3.74, 0.316], [0.0, 3.74, 0.316], [-1.619, 12.154, 2.296], [1.619, 0.935, 2.296], [0.0, 9.35, 2.296], [-3.239, 9.35, 2.296], [1.619, 6.545, 2.296], [-1.619, 6.545, 2.296], [3.239, 3.74, 2.296], [0.0, 3.74, 2.296], [0.0, 11.219, 2.929], [-3.239, 11.219, 2.929], [1.619, 8.415, 2.929], [-1.619, 8.415, 2.929], [3.239, 5.61, 2.929], [0.0, 5.61, 2.929], [0.0, 0.0, 2.929], [1.619, 2.805, 2.929], [-0.001, 11.211, 4.898], [-3.241, 11.216, 4.894], [1.61, 8.413, 4.89], [-1.621, 8.42, 4.893], [3.237, 5.596, 4.89], [-0.0, 5.605, 4.922], [-0.005, 0.0, 4.898], [1.627, 2.797, 4.893], [-1.622, 12.152, 5.545], [1.619, 0.926, 5.552], [-0.006, 9.35, 5.566], [-3.245, 9.351, 5.549], [1.639, 6.552, 5.522], [-1.64, 6.558, 5.51], [3.239, 3.73, 5.57], [0.005, 3.71, 5.514], [-1.626, 12.146, 7.499], [-3.243, 9.336, 7.504], [1.609, 0.93, 7.507], [-1.623, 6.535, 7.476], [-0.002, 3.728, 7.48], [1.638, 6.546, 7.495], [3.22, 3.745, 7.533], [0.003, 9.32, 7.527], [0.006, 5.606, 7.907], [-3.244, 11.212, 8.171], [-1.625, 14.012, 8.18], [-0.009, 11.212, 8.171], [1.613, 2.786, 8.202], [-1.634, 8.409, 8.19], [-1.608, 2.8, 8.22], [-3.232, 5.611, 8.213], [0.015, 5.598, 10.027], [-3.255, 11.2, 10.101], [-1.637, 14.007, 10.113], [-0.017, 11.194, 10.102], [1.585, 2.77, 10.142], [-1.657, 8.376, 10.128], [-1.572, 2.825, 10.171], [-3.187, 5.609, 10.162], [-1.637, 12.132, 10.936], [3.238, 3.688, 10.945], [-4.86, 12.095, 10.951], [-3.284, 9.357, 10.935], [-0.038, 9.351, 10.927], [1.773, 6.618, 11.048], [0.044, 3.569, 11.089], [-1.737, 6.644, 11.075], [0.014, 7.452, 12.296], [1.627, 4.688, 12.308], [-3.257, 13.071, 12.375], [-4.868, 10.261, 12.367], [-1.639, 10.254, 12.347], [-1.528, 4.719, 12.374], [-0.001, 1.782, 12.434], [-3.321, 7.499, 12.396], [3.226, 4.602, 15.865], [-0.244, 5.121, 15.798], [1.018, 8.499, 15.722], [-2.548, 9.008, 15.798], [-1.206, 12.254, 15.851], [1.817, 1.404, 15.959]]}, "structure_relaxed_in_r2scan": {"lattice_angstrom": [[4.858, 2.805, 0.0], [-6.478, 11.219, 0.0], [4.031, -4.801, 35.135]], "species": ["Na", "Na", "Na", "Na", "Na", "Na", "Na", "Na", "Na", "Na", "Na", "Na", "O", "O", "O", "O", "O", "O", "Na", "Zn", "Zn", "O", "O", "Zn", "Zn", "Zn", "Zn", "Na", "O", "O", "Zn", "Zn", "O", "O", "O", "O", "O", "O", "Zn", "Zn", "Zn", "Zn", "Zn", "Zn", "Zn", "Zn", "Zn", "Zn", "Zn", "Zn", "Zn", "Zn", "O", "O", "O", "O", "O", "O", "O", "O", "Zn", "Zn", "Zn", "Zn", "Zn", "Zn", "Zn", "Zn", "O", "O", "O", "O", "O", "O", "O", "O", "Zn", "Zn", "Zn", "Zn", "Zn", "Zn", "Zn", "Zn", "O", "O", "O", "O", "O", "O", "O", "O", "Zn", "Zn", "Zn", "Zn", "Zn", "Zn", "Zn", "Zn", "O", "O", "O", "O", "O", "O", "O", "O", "Zn", "Zn", "Zn", "Zn", "Zn", "Zn", "Zn", "Zn", "O", "O", "O", "O", "O", "O", "O", "O", "Zn", "Zn", "Zn", "Zn", "Zn", "Zn", "Zn", "Zn", "O", "O", "O", "O", "O", "O", "O", "O", "Na", "Zn", "Zn", "Zn", "Zn", "Zn", "Zn", "Zn", "O", "O", "O", "O", "O", "O", "O", "O", "Na", "Na", "Na", "Na", "Na", "Na", "Na", "Na", "Na", "Na", "Na", "Na", "Na", "Na"], "cartesian_positions_angstrom": [[1.025, 0.649, -16.435], [-2.002, 11.498, -16.463], [2.434, 3.815, -16.443], [-3.36, 8.227, -16.198], [-1.06, 4.244, -16.158], [0.276, 7.664, -15.896], [-1.919, 6.421, -13.258], [3.377, 1.961, -13.13], [-4.813, 10.258, -13.088], [-0.01, 1.937, -13.062], [-1.593, 10.028, -13.155], [1.392, 4.833, -13.098], [-1.529, 12.001, -11.744], [1.76, 1.007, -11.785], [3.156, 3.879, -11.71], [-3.221, 9.291, -11.417], [-1.53, 6.598, -10.15], [-0.032, 3.76, -11.355], [1.44, 8.305, -10.627], [-3.193, 11.297, -10.929], [1.723, 2.776, -10.9], [-0.253, 9.568, -10.055], [1.678, 6.21, -10.05], [-4.86, 8.429, -10.894], [-1.6, 2.772, -10.847], [-1.748, 8.468, -10.509], [-0.028, 5.454, -10.465], [-6.404, 11.245, -10.502], [-3.269, 11.242, -9.012], [1.647, 2.709, -8.984], [-0.032, 9.443, -8.099], [1.69, 6.468, -8.092], [-4.881, 8.532, -7.52], [-1.517, 2.724, -7.529], [-1.698, 8.456, -7.569], [-0.004, 5.518, -7.581], [-6.476, 11.211, -7.672], [1.58, 8.391, -7.582], [-4.694, 12.208, -7.917], [-3.283, 9.688, -7.728], [0.293, 3.52, -7.715], [-1.882, 12.02, -7.712], [2.998, 3.574, -7.698], [-1.628, 6.543, -8.131], [-0.004, 11.234, -5.485], [-3.25, 11.251, -5.66], [1.619, 8.414, -5.568], [-1.631, 8.424, -5.543], [3.25, 5.6, -5.49], [-0.0, 5.597, -5.552], [0.041, 0.021, -5.535], [1.639, 2.796, -5.649], [-1.616, 12.183, -4.897], [1.632, 0.949, -4.881], [0.002, 9.346, -4.934], [-3.235, 9.36, -4.892], [1.616, 6.547, -4.937], [-1.62, 6.546, -4.94], [3.272, 3.73, -4.895], [0.002, 3.745, -4.888], [-1.619, 12.154, -2.929], [1.619, 0.935, -2.929], [0.0, 9.35, -2.929], [-3.239, 9.35, -2.929], [1.619, 6.545, -2.929], [-1.619, 6.545, -2.929], [3.239, 3.74, -2.929], [0.0, 3.74, -2.929], [0.0, 11.219, -2.296], [-3.239, 11.219, -2.296], [1.619, 8.415, -2.296], [-1.619, 8.415, -2.296], [3.239, 5.61, -2.296], [0.0, 5.61, -2.296], [0.0, 0.0, -2.296], [1.619, 2.805, -2.296], [0.0, 11.219, -0.316], [-3.239, 11.219, -0.316], [1.619, 8.415, -0.316], [-1.619, 8.415, -0.316], [3.239, 5.61, -0.316], [0.0, 5.61, -0.316], [0.0, 0.0, -0.316], [1.619, 2.805, -0.316], [-1.619, 12.154, 0.316], [1.619, 0.935, 0.316], [0.0, 9.35, 0.316], [-3.239, 9.35, 0.316], [1.619, 6.545, 0.316], [-1.619, 6.545, 0.316], [3.239, 3.74, 0.316], [0.0, 3.74, 0.316], [-1.619, 12.154, 2.296], [1.619, 0.935, 2.296], [0.0, 9.35, 2.296], [-3.239, 9.35, 2.296], [1.619, 6.545, 2.296], [-1.619, 6.545, 2.296], [3.239, 3.74, 2.296], [0.0, 3.74, 2.296], [0.0, 11.219, 2.929], [-3.239, 11.219, 2.929], [1.619, 8.415, 2.929], [-1.619, 8.415, 2.929], [3.239, 5.61, 2.929], [0.0, 5.61, 2.929], [0.0, 0.0, 2.929], [1.619, 2.805, 2.929], [0.001, 11.213, 4.908], [-3.24, 11.218, 4.905], [1.611, 8.415, 4.899], [-1.619, 8.423, 4.902], [3.239, 5.597, 4.898], [0.002, 5.606, 4.937], [-0.003, 0.002, 4.908], [1.63, 2.797, 4.902], [-1.62, 12.153, 5.538], [1.62, 0.927, 5.546], [-0.005, 9.351, 5.558], [-3.244, 9.353, 5.541], [1.642, 6.553, 5.512], [-1.638, 6.56, 5.499], [3.24, 3.73, 5.565], [0.007, 3.709, 5.503], [-1.626, 12.149, 7.507], [-3.244, 9.339, 7.511], [1.608, 0.933, 7.516], [-1.624, 6.539, 7.48], [-0.002, 3.726, 7.484], [1.641, 6.548, 7.5], [3.221, 3.746, 7.544], [0.003, 9.325, 7.537], [0.006, 5.606, 7.885], [-3.245, 11.214, 8.152], [-1.626, 14.014, 8.165], [-0.01, 11.215, 8.153], [1.612, 2.788, 8.184], [-1.634, 8.41, 8.165], [-1.607, 2.8, 8.2], [-3.231, 5.61, 8.186], [0.01, 5.597, 10.03], [-3.252, 11.206, 10.102], [-1.636, 14.014, 10.118], [-0.013, 11.199, 10.105], [1.584, 2.776, 10.147], [-1.658, 8.383, 10.126], [-1.58, 2.826, 10.176], [-3.195, 5.612, 10.161], [-1.636, 12.137, 10.891], [3.233, 3.692, 10.902], [-4.859, 12.099, 10.906], [-3.282, 9.363, 10.89], [-0.039, 9.353, 10.874], [1.768, 6.619, 11.007], [0.04, 3.568, 11.054], [-1.741, 6.647, 11.025], [0.007, 7.455, 12.309], [1.619, 4.695, 12.341], [-3.258, 13.068, 12.393], [-4.866, 10.263, 12.386], [-1.637, 10.254, 12.367], [-1.543, 4.72, 12.383], [-0.004, 1.798, 12.456], [-3.305, 7.485, 12.416], [3.196, 4.654, 15.889], [-0.317, 5.189, 15.806], [1.012, 8.468, 15.714], [-2.502, 8.934, 15.78], [-1.173, 12.212, 15.836], [1.826, 1.41, 15.95]]}}], "notes_on_the_results": {"notes": ["in cell 1 one or more of the contact's atoms have at least four O neighbours, as in their oxide, which the mixed layer's thickness can miss; the barrier is that of this reacted interface", "at electron barriers under 0.37 eV the Fermi level is inside r²SCAN's own conduction band, whose electrons may hold the barrier up", "a negative interface energy may mean that the two crystals gain by reacting, or may come from where a free chemical potential was put in its range. The barrier is that of the arrangements found, and another search could give a different one", "the search could add or remove atoms at the chemical potentials given, as if from a reservoir, and the interface energy includes what that gained; had the two crystals been their only source, with pure elements left over, the same cells would give −0.07 J/m², or less if those elements reacted in turn"]}, "run_times": ["structure search with the learned potential PET-MAD (170 atoms): 792 s on 16 vCPUs (AMD EPYC).", "r²SCAN relaxation in our DFT code (170 atoms): 269 s on 16 vCPUs (AMD EPYC).", "r²SCAN single point in our DFT code (170 atoms): 617 s on 16 vCPUs (AMD EPYC)."]}